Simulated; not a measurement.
{"formula": "Cs2S2O3·H2O", "space_group": "C2/m", "property": "effective masses", "method": {"name": "r²SCAN without spin–orbit coupling or phonons, as the bare bands' conductivity masses, averaged over each edge's carriers at 300 K", "program": "The DFT code and BoltzTraP2 26.3.1"}, "notes": ["A carrier's mass is the harmonic mean over directions.", "The distance to the next band is the least at one k-point, among the states within 0.1 eV of the edge.", "A density-of-states mass gives the effective density of states at 300 K, and can lie under the conductivity mass where a band isn't parabolic.", "Coordinates of k are in the reciprocal axes of the conventional cell.", "The remaining notes are on the crystal's structure and ground state.", "The gap in r²SCAN is typically 20 to 30% too narrow, by our tests."], "caution": "Some of these results are doubtful; see the notes after them.", "values": {"electron_mass_mₑ": 6.4, "electron_masses_by_direction_mₑ": {"at 2° from c": 3.9, "along b": 9.3, "at 2° from the normal to the bc plane": 9.8}, "electron_density_of_states_mass_mₑ": 5.2, "effective_density_of_conduction_states_at_300_K_per_cm3": 3e+20, "conduction_bottom_at": "Γ", "distance_to_the_next_conduction_band_eV": 0.32, "hole_mass_mₑ": 21, "hole_masses_by_direction_mₑ": {"along b": 16, "at 18° from a": 25, "at 18° from the normal to the ab plane": 26}, "hole_density_of_states_mass_mₑ": 17, "effective_density_of_valence_states_at_300_K_per_cm3": 1.7e+21, "valence_top_at": "zone-boundary point k = (0.5, 0.5, 0)", "distance_to_the_next_valence_band_eV": 0.0}, "structure": {"cell": {"a": 11.281, "b": 5.82, "c": 11.259, "beta": 95.15}, "sites": [["Cs", "4i", 0.1521, 0, 0.4215], ["Cs", "4i", 0.2289, 0, 0.8509], ["H", "8j", 0.0493, 0.1341, 0.1154], ["S", "4i", 0.4544, 0, 0.1296], ["S", "4i", 0.4665, 0, 0.3119], ["O", "4i", 0.1017, 0, 0.1206], ["O", "4i", 0.4055, 0, 0.6467], ["O", "8j", 0.0926, 0.2906, 0.6488]], "relaxed_in": "r²SCAN", "starting_structure": "a calculated one from the Materials Project"}, "ground_state": {"method": "r²SCAN", "program": "dft", "energy_above_hull_meV_per_atom": 28, "magnetic_order": "none"}, "notes_on_the_results": {"on_the_method": {"known_error": "We have no test on bands as narrow as its electrons' and holes', whose masses depend strongly on the functional, and whose real carriers often hop as small polarons."}}, "run_times": {"this_property": ["r²SCAN single point with band energies, 4 runs (20 atoms, 24 k-points): from 13 s (bands at 44 k-points) to 33 s (bands at 320 k-points) on 16 vCPUs (AMD EPYC), summing to 98 s.", "r²SCAN single point with band energies, 2 runs (20 atoms, 24 k-points): 9 s (bands at 1 k-point) and 11 s (bands at 5 k-points) on 4 vCPUs (AMD EPYC).", "BoltzTraP2, band interpolation and Boltzmann transport (20 atoms, 6 bands, 281 irreducible k-points): 4 s on 4 vCPUs (Intel Xeon).", "Together these used 28 vCPU-minutes."]}}